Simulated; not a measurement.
{"series": "Core levels after adsorption of H2Se on bare silicides and aluminides", "what_changes": "the compound", "about": "These values are gathered from the members' own records, and the series may have further members that aren't given here. A pair of members is compared in the methods that have both. The methods disagree on it if two put it in opposite orders, each by more than any stated margin, and it's otherwise too close to tell if one is within that margin. Signs are counted likewise. A percentage is null where the mean size is within the margin. Agreement between methods doesn't show that they're right.", "quantities": [{"quantity": "Se 3d5/2 binding energy from the Fermi level, in eV", "methods_and_checks": ["Plane-wave PAW DFT in VASP 6.6.1, as the difference of total energies with and without a core hole, corrected on a surface for the hole's periodic images. Each functional takes the same structure, which r²SCAN+rVV10 in our DFT code relaxed, mostly from a learned potential's proposal. Each element's binding energies are tied to one measured line, so the functionals' agreement on their size shows little, and it's their changes between members that test them. The runs have a frozen core, and on our test molecules r²SCAN's 2p shifts of Al, Si, P and S were on average 6 to 7% larger than all-electron PySCF's, by up to 0.6 eV, and some metals' were off by as large a share or more. A small shift whose initial- and final-state parts nearly cancel can be off by a larger one. A member with unlike atoms of an element gives the sort that its note names. Unless the quantity names an element, that atom can be of another element from one member to the next, as the one that binds comes first. Outside metals each face has its own zero, its vacuum level, so a change of binding energy between faces includes that of their potentials, and spectra wouldn't show it as it stands. Members can differ in their site and coverage, and their own records have the known errors."], "members": [{"member": "bare C54-TiSi₂(001)", "note": "3d5/2 of Se in H2Se, bonded to 2 H, and to Ti of the surface; its sort is unchecked against measurements", "r²SCAN": 56.55, "RPBE": 56.28, "PBEsol": 56.2}, {"member": "bare CoSi₂(111), ending in a Si–Co–Si trilayer", "note": "3d5/2 of Se in H2Se, bonded to 2 H, and to Co of the surface; its sort is unchecked against measurements", "r²SCAN": 56.12, "RPBE": 55.93, "PBEsol": 55.84}, {"member": "bare NiSi(010), in the setting Pnma, whose b is the shortest axis", "note": "3d5/2 of Se in H2Se, bonded to 2 H, and to Ni of the surface; its sort is unchecked against measurements", "r²SCAN": 56.0, "RPBE": 55.8, "PBEsol": 55.7}, {"member": "bare NiAl(110)", "note": "3d5/2 of Se in H2Se, bonded to 2 H, and to Ni of the surface; its sort is unchecked against measurements", "r²SCAN": 56.25, "RPBE": 56.01, "PBEsol": 55.92}], "agreement": {"margin": 0.1, "all methods": {"on_each_member's_sign": {"agree": 4, "disagree": 0}, "on_each_pair's_order": {"agree": 5, "disagree": 0, "too_close_to_tell": 1}}, "RPBE against r²SCAN": {"on_each_member's_sign": {"agree": 4, "disagree": 0}, "on_each_pair's_order": {"agree": 5, "disagree": 0, "too_close_to_tell": 1}, "mean_difference": -0.225, "mean_absolute_difference_as_percent_of_the_mean_size": 0.4, "mean_absolute_difference_in_changes_between_members_as_percent_of_their_mean_size": 15.7}, "PBEsol against r²SCAN": {"on_each_member's_sign": {"agree": 4, "disagree": 0}, "on_each_pair's_order": {"agree": 5, "disagree": 0, "too_close_to_tell": 1}, "mean_difference": -0.315, "mean_absolute_difference_as_percent_of_the_mean_size": 0.6, "mean_absolute_difference_in_changes_between_members_as_percent_of_their_mean_size": 13.5}}}, {"quantity": "shift from free H2Se's Se bonded to 2 H, in eV", "methods_and_checks": ["Plane-wave PAW DFT in VASP 6.6.1, as the difference of total energies with and without a core hole, corrected on a surface for the hole's periodic images. Each functional takes the same structure, which r²SCAN+rVV10 in our DFT code relaxed, mostly from a learned potential's proposal. Each element's binding energies are tied to one measured line, so the functionals' agreement on their size shows little, and it's their changes between members that test them. The runs have a frozen core, and on our test molecules r²SCAN's 2p shifts of Al, Si, P and S were on average 6 to 7% larger than all-electron PySCF's, by up to 0.6 eV, and some metals' were off by as large a share or more. A small shift whose initial- and final-state parts nearly cancel can be off by a larger one. A member with unlike atoms of an element gives the sort that its note names. Unless the quantity names an element, that atom can be of another element from one member to the next, as the one that binds comes first. Outside metals each face has its own zero, its vacuum level, so a change of binding energy between faces includes that of their potentials, and spectra wouldn't show it as it stands. Members can differ in their site and coverage, and their own records have the known errors."], "members": [{"member": "bare C54-TiSi₂(001)", "note": "3d5/2 of Se in H2Se, bonded to 2 H, and to Ti of the surface; counted from free H2Se's Se bonded to 2 H; its sort is unchecked against measurements", "r²SCAN": -2.16, "RPBE": -2.34, "PBEsol": -2.17}, {"member": "bare CoSi₂(111), ending in a Si–Co–Si trilayer", "note": "3d5/2 of Se in H2Se, bonded to 2 H, and to Co of the surface; counted from free H2Se's Se bonded to 2 H; its sort is unchecked against measurements", "r²SCAN": -1.06, "RPBE": -1.29, "PBEsol": -1.17}, {"member": "bare NiSi(010), in the setting Pnma, whose b is the shortest axis", "note": "3d5/2 of Se in H2Se, bonded to 2 H, and to Ni of the surface; counted from free H2Se's Se bonded to 2 H; its sort is unchecked against measurements", "r²SCAN": -1.76, "RPBE": -1.94, "PBEsol": -1.78}, {"member": "bare NiAl(110)", "note": "3d5/2 of Se in H2Se, bonded to 2 H, and to Ni of the surface; counted from free H2Se's Se bonded to 2 H; its sort is unchecked against measurements", "r²SCAN": -1.4, "RPBE": -1.65, "PBEsol": -1.48}], "agreement": {"margin": 0.1, "all methods": {"on_each_member's_sign": {"agree": 4, "disagree": 0}, "on_each_pair's_order": {"agree": 6, "disagree": 0}}, "RPBE against r²SCAN": {"on_each_member's_sign": {"agree": 4, "disagree": 0}, "on_each_pair's_order": {"agree": 6, "disagree": 0}, "mean_difference": -0.21, "mean_absolute_difference_as_percent_of_the_mean_size": 13.2, "mean_absolute_difference_in_changes_between_members_as_percent_of_their_mean_size": 7.1}, "PBEsol against r²SCAN": {"on_each_member's_sign": {"agree": 4, "disagree": 0}, "on_each_pair's_order": {"agree": 6, "disagree": 0}, "mean_difference": -0.055, "mean_absolute_difference_as_percent_of_the_mean_size": 3.4, "mean_absolute_difference_in_changes_between_members_as_percent_of_their_mean_size": 9.8}}}, {"quantity": "shift from the substrate's own line, of a surface atom that the species has changed, in eV", "methods_and_checks": ["Plane-wave PAW DFT in VASP 6.6.1, as the difference of total energies with and without a core hole, corrected on a surface for the hole's periodic images. Each functional takes the same structure, which r²SCAN+rVV10 in our DFT code relaxed, mostly from a learned potential's proposal. Each element's binding energies are tied to one measured line, so the functionals' agreement on their size shows little, and it's their changes between members that test them. The runs have a frozen core, and on our test molecules r²SCAN's 2p shifts of Al, Si, P and S were on average 6 to 7% larger than all-electron PySCF's, by up to 0.6 eV, and some metals' were off by as large a share or more. A small shift whose initial- and final-state parts nearly cancel can be off by a larger one. A member with unlike atoms of an element gives the sort that its note names. Unless the quantity names an element, that atom can be of another element from one member to the next, as the one that binds comes first. Outside metals each face has its own zero, its vacuum level, so a change of binding energy between faces includes that of their potentials, and spectra wouldn't show it as it stands. Members can differ in their site and coverage, and their own records have the known errors."], "members": [{"member": "bare C54-TiSi₂(001)", "note": "2p3/2 of surface Ti bonded to 8 Si, and to Se of the species; its sort is unchecked against measurements", "r²SCAN": 0.48, "RPBE": 0.43, "PBEsol": 0.44}, {"member": "bare CoSi₂(111), ending in a Si–Co–Si trilayer", "note": "2p3/2 of surface Co bonded to 7 Si, and to Se of the species; its sort is unchecked against measurements", "r²SCAN": -0.19, "RPBE": -0.2, "PBEsol": -0.18}, {"member": "bare NiSi(010), in the setting Pnma, whose b is the shortest axis", "note": "2p3/2 of surface Ni bonded to 4 Si, and to Se of the species; its sort is unchecked against measurements", "r²SCAN": -0.7, "RPBE": -0.67, "PBEsol": -0.66}, {"member": "bare NiAl(110)", "note": "2p3/2 of surface Ni bonded to 6 Al and 4 Ni, and to Se of the species; its sort is unchecked against measurements", "r²SCAN": -0.13, "RPBE": -0.14, "PBEsol": -0.15}], "agreement": {"margin": 0.1, "all methods": {"on_each_member's_sign": {"agree": 4, "disagree": 0}, "on_each_pair's_order": {"agree": 5, "disagree": 0, "too_close_to_tell": 1}}, "RPBE against r²SCAN": {"on_each_member's_sign": {"agree": 4, "disagree": 0}, "on_each_pair's_order": {"agree": 5, "disagree": 0, "too_close_to_tell": 1}, "mean_difference": -0.01, "mean_absolute_difference_as_percent_of_the_mean_size": 6.7, "mean_absolute_difference_in_changes_between_members_as_percent_of_their_mean_size": 6.7}, "PBEsol against r²SCAN": {"on_each_member's_sign": {"agree": 4, "disagree": 0}, "on_each_pair's_order": {"agree": 5, "disagree": 0, "too_close_to_tell": 1}, "mean_difference": -0.0025, "mean_absolute_difference_as_percent_of_the_mean_size": 7.3, "mean_absolute_difference_in_changes_between_members_as_percent_of_their_mean_size": 7.5}}}]}